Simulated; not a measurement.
{"fragment": "Ti(CH3)2Cp2", "formula": "TiC12H16", "covered_by": "Cl*, 16 in the cell, or 8.8 a nm²", "abbreviations": {"Cp": "cyclopentadienyl, C5H5"}, "face": "C54-TiSi₂(111)", "about": "Part of a network of reactions for the thermal atomic layer deposition of TiSi2 on itself. The slab was cut from the crystal at rev-vdW-DF2's lattice (a = 4.805, b = 8.267, c = 8.541 Å), and is 6.9 Å thick, with its lowest 42% of atoms held and Si outermost. In rev-vdW-DF2 it had the lowest surface energy of 26 endings of 9 low-index faces that aren't polar, each in its smallest cell, at chemical potentials midway between those of the film's equilibria with its two neighbouring solids. In rev-vdW-DF2's tests of this slab with Cl, CO and an adatom, a finer k-mesh than the energies' moved an energy of adsorption by up to 0.01 eV (1.1%), a wider cell (where the site was the same) by 0.006 eV (0.5%), and more held layers by 0.04 eV (3.5%), where the percentages are of those energies' mean size. The film is taken to be this form of the crystal, though it may grow in another, or be amorphous.", "method": "Plane-wave PAW DFT in our DFT code. rev-vdW-DF2 made the structures and vibrations, from starts that learned potentials proposed, and r²SCAN+rVV10, optB88-vdW and RPBE are single points on those structures. optB88-vdW is close kin to rev-vdW-DF2, so their agreement shows little. RPBE has no dispersion, so it binds large fragments too weakly, to the slab and to each other. A star marks what is adsorbed. Energies are electronic, with no zero-point energy unless they say so. PET-MAD ran with D3 dispersion. The slab is Ti32Si64, with its lowest 40 atoms held, in a cell of 1.82 nm² by 30 Å, with a dipole correction. Its k-mesh is 2×2 shifted for structures and 2×2 shifted for energies, which are extrapolated from a Gaussian smearing of 0.2 eV. Each energy had a search for lower electronic states. rev-vdW-DF2's also tested for a magnet, and the other methods have spin only where it found one. In a bond or a structure the slab's atoms are marked (s) and the layer's (l), and z is from the slab's highest atom under the layer alone. Atoms count as bonded within 1.22 times the sum of their covalent radii plus 0.1 Å, and hollows of different stacking aren't told apart. Wavenumbers are with the slab held still, so by the reduced mass the stretch of a bond to one of its atoms is too low, by up to about half where that atom is much the lighter. The layer is held still too, so the stretch of a heavy atom's bond to one of its light atoms can be several times too low. The layer's copies are spectators, and whatever the equation names is added to them. Every structure has that same count, which stay whole on the slab but are arranged anew, and its energy is taken against the layer alone, as its own search arranged it, which needn't be the lowest way. What is added can squeeze the spectators into the rest of a small cell, which can cost more than on a wide face at this coverage. Only a metal atom that is added, bare or in a complex, may bond to spectators, and not if one of its ligands is their like. Any other bond to one counts as another species, and so as another step. Whether such a layer would form, or last at a process's temperature, isn't tested here.", "the_layer_alone_in_rev-vdW-DF2": {"copies_by_their_bonds": {"Cl to 1 Si": 6, "Cl to 1 Si and 1 Ti": 6, "Cl to 2 Ti": 2, "Cl to 1 Si and 2 Ti": 2}, "it_rebuilds_the_face": "It moves atoms of the slab by up to about 1.2 Å."}, "known_errors": ["Against 9 binding energies of H, O and small molecules on Ru, Rh and Ir, derived from measurements, the mean absolute error was 0.33 eV (29% of the mean size) in rev-vdW-DF2, 0.49 (43%) in r²SCAN+rVV10, 0.33 (29%) in optB88-vdW and 0.29 (25%) in RPBE. In rev-vdW-DF2, all of them were too strong. RPBE's error is mostly that of NH₃ and two alkanes, which it binds too weakly or not at all. In rev-vdW-DF2, 7 differences between them of over 0.2 eV (0.61 on average) were 25% off, and 100% had the right sign. So rev-vdW-DF2 missed our pass mark (0.2 eV and 25%, with differences under 50% off and 85% right in sign). Trends between faces are barely tested. No measured case had a halogen, a precursor or a large ligand, or was on Mo or a compound.", "In all 26 whole reactions that were checked against tabulated enthalpies (of metal halides, carbonyls and RuO₄), all four methods put the way from the gaseous precursor to the film too far uphill, by a mean 1.6 to 1.9 eV a molecule (47% to 57% of the mean size). Their spread doesn't show this error, and how it's shared among the steps is unknown.", "That check is of clean faces. Among spectators only two values were checked, water's binding among O on Ru and CO's barrier to burning among O on Rh (with 0.44 of a layer, against the measured 0.5), and the mean absolute error was 0.18 eV (20% of the mean size) in rev-vdW-DF2, 0.33 (37%) in r²SCAN+rVV10, 0.18 (21%) in optB88-vdW and 0.27 (30%) in RPBE. These are too few for a pass.", "A lower arrangement may exist. A fragment that is no step's reactant has seldom had such a start.", "Of 161 random states and tops on covered faces, a search twice as long from another seed found one lower by over 0.1 eV for 29 (18%), by 1.12 eV at most, and only a higher one for 25. It found one for 1 of the 2 that had none.", "In 14 random cases with no spin in the narrower cells, VASP's r²SCAN+rVV10 gave the saddles' heights over their two ends within 0.008 eV of this program's on average (1.0% of their mean size), and 0.04 eV at worst."], "search": "The learned potential PET-MAD relaxed 112 starts, and then 64 changes to the lowest. The starts brought the free molecule down onto the layer or into a hole in it, or took its poses from the clean face, so a lower form may lie behind a barrier. Some were set aside, as one of the slab's atoms left its site (13 starts); it broke up (5 starts). Another learned potential relaxed the lowest again. DFT relaxed 4 of the proposed structures.", "reaction": "Ti(CH3)2Cp2(g) → Ti(CH3)2Cp2*", "its_energy_eV": {"covered": {"rev-vdW-DF2": -0.78, "r²SCAN+rVV10": -0.86, "optB88-vdW": -0.98, "RPBE": 0.71, "range": "1.69 eV, 203% of their mean size (0.20 eV without RPBE)", "signs": "differ, but only by RPBE's"}, "clean": {"rev-vdW-DF2": -0.67, "r²SCAN+rVV10": -0.7, "optB88-vdW": -0.81, "RPBE": 0.37}}, "rise_from_the_clean_face_eV": {"rev-vdW-DF2": -0.11, "r²SCAN+rVV10": -0.15, "optB88-vdW": -0.17, "RPBE": 0.35, "range": "0.52 eV, 267% of their mean size (0.06 eV without RPBE)", "signs": "differ, but only by RPBE's"}, "in_rev-vdW-DF2": {"bonded": "C to 1 Si", "bonded_on_the_clean_face": "no bond to the slab", "bonds_to_the_slab_Å": {"C6–Si(s)": [2.01]}, "own_bonds_Å": {"Ti1–C2": 2.15, "Ti1–C6": 2.65, "Ti1–C10": 2.43, "Ti1–C12": 2.42, "C10–C12": 1.42, "Ti1–C14": 2.35, "C12–C14": 1.42, "Ti1–C16": 2.35, "C14–C16": 1.43, "Ti1–C18": 2.39, "C10–C18": 1.42, "C16–C18": 1.42, "Ti1–C20": 2.39, "Ti1–C22": 2.39, "C20–C22": 1.41, "Ti1–C24": 2.41, "C22–C24": 1.42, "Ti1–C26": 2.4, "C24–C26": 1.41, "Ti1–C28": 2.36, "C20–C28": 1.42, "C26–C28": 1.42}, "bader_charge_e": 0.15, "bader_charges_e": {"Ti1": 1.68, "C2": -0.38, "C6": -0.69, "C10": -0.1, "C12": -0.13, "C14": -0.15, "C16": -0.14, "C18": -0.11, "C20": -0.12, "C22": -0.15, "C24": -0.14, "C26": -0.09, "C28": -0.15}, "work_function_eV": {"the_layer_alone": 5.61, "with_it": 4.1}, "to_the_nearest_spectators_Å": ["H7–Cl(l) 2.50", "H7–Cl(l) 2.51", "H8–Cl(l) 2.53"], "structure_Å": "Ti1 0.00 0.00 4.50; C2 1.27 -1.61 3.85; H3 2.01 -1.17 3.16; H4 0.69 -2.39 3.33; H5 1.83 -2.10 4.66; C6 -0.36 0.70 1.97; H7 0.50 1.29 2.30; H8 -0.26 -0.39 2.10; H9 -1.33 1.09 2.30; C10 -1.69 -1.72 4.22; H11 -1.66 -2.42 3.40; C12 -2.35 -0.47 4.22; H13 -2.94 -0.06 3.40; C14 -2.13 0.15 5.48; H15 -2.52 1.11 5.79; C16 -1.36 -0.75 6.27; H17 -1.04 -0.60 7.30; C18 -1.08 -1.90 5.49; H19 -0.49 -2.76 5.79; C20 0.43 1.55 6.27; H21 -0.33 1.74 7.02; C22 0.59 2.25 5.06; H23 -0.03 3.07 4.71; C24 1.71 1.70 4.37; H25 2.12 2.04 3.43; C26 2.22 0.64 5.15; H27 3.08 0.02 4.90; C28 1.42 0.52 6.32; H29 1.55 -0.21 7.11; Si(s) -0.35 0.97 -0.02; Cl(l) 0.42 3.77 2.07; Cl(l) 2.68 1.07 1.08; Cl(l) -2.22 -1.51 0.98"}, "notes": ["Ti(CH3)2Cp2* is bound differently on the clean face (no bond to the slab), so the two faces' values are of unlike states."], "notes_on_the_results": {"doubts": ["Ti(CH3)2Cp2*, with the layer, moves an atom of the slab by about 1.77 Å, so it doesn't simply lie on the face as that was cut."]}, "run_times": ["a search for a fragment's layers with the learned potential PET-MAD (128 atoms): 3,250 s on 16 vCPUs (AMD EPYC).", "anneals by molecular dynamics, and relaxations with a learned potential, and not DFT (112 atoms): 88 s on one shared H100.", "relaxations with a learned potential, and not DFT, 2 runs (112 to 141 atoms): 1 to 3 s each on one shared H100.", "rev-vdW-DF2 relaxation of a slab in our DFT code, 9 runs (112 to 141 atoms): 82 to 935 s each on 16 vCPUs (AMD EPYC, Intel Xeon).", "rev-vdW-DF2 single point on a slab in our DFT code, with a search for lower electronic states, 6 runs (112 to 141 atoms): 33 to 371 s each on 16 vCPUs (AMD EPYC, Intel Xeon).", "a search for a fragment's poses with the learned potential PET-MAD (125 atoms): 930 s on 16 vCPUs (AMD EPYC).", "a search for a fragment's poses among spectators with the learned potential PET-MAD (141 atoms): 1,213 s on 16 vCPUs (Intel Xeon).", "r²SCAN+rVV10 single point on a slab in our DFT code, with a search for lower electronic states, 3 runs (112 to 141 atoms): 119 to 278 s each on 16 vCPUs (AMD EPYC, Intel Xeon).", "optB88-vdW single point on a slab in our DFT code, with a search for lower electronic states, 3 runs (112 to 141 atoms): 35 to 90 s each on 16 vCPUs (AMD EPYC, Intel Xeon).", "RPBE single point on a slab in our DFT code, with a search for lower electronic states, 3 runs (112 to 141 atoms): 34 to 74 s each on 16 vCPUs (AMD EPYC, Intel Xeon).", "rev-vdW-DF2 force constants of an adsorbate by finite differences in our DFT code, 5 runs (141 atoms): 856 to 2,438 s each on 16 vCPUs (AMD EPYC, Intel Xeon)."]}